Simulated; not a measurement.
{"material": "amorphous SiO₂/largely crystalline HfO₂ with an oxide layer of 50% Be and 50% Tm", "family": "dipole layers between amorphous silica and largely crystalline hafnia", "design": {"dopant": "Be", "codopant": "Tm", "share": 50}, "added_cations_1e14_per_cm2": {"Be": 3.63, "Tm": 3.63}, "method": "Learned potentials made this structure. NEP89 quenched the two films, and PET-MAD relaxed them, and then, with every mass set to 25 u, melted the middle of the stack at 5000 K, held it at 3200 K for 4.5 ps, cooled it to 1400 K in 9 ps and then to 100 K, and relaxed it. r²SCAN in our DFT code at 500 eV (PAW, Γ point, dipole correction) then relaxed it for up to 12 steps, towards 0.12 eV/Å. Atoms tagged 0 stayed where the potentials put them, and those tagged 2 moved as one body. The undoped stacks' and crystalline oxides' values were calculated beforehand in our DFT code, with the same PAW files. A threshold shift is the vacuum step of a blank, which is the same stack with a layer of HfO₂, less this stack's. The learned potential is poor for open 4f shells, so it melted Lu in place of Tm, and only the DFT relaxation tells the two apart. There Tm is trivalent, with its 4f electrons held in the core, so their levels are left out of the gap.", "check_against_measurements": "This method missed its check: for six elements, differences between mean shifts were 0.32 V off, where 0.25 was allowed and predicting no change gives 0.44. That supports a large change's direction, and not its size. The other quantities are unchecked. No measured shift was compared for Be. No measured shift was compared for Tm.", "limits": "There is no silicon channel, gate metal or fixed charge, and the layer was put at the interface by hand. The potentials have no explicit long-range electrostatics. PET-MAD's energies favour large dipoles more than r²SCAN's do, so it probably exaggerates differences between layers. The slab's free faces can set its gap. The melt's height is fixed by an assumed volume for each oxide, which the added thickness mostly repeats.", "note": "This is one small glass. Its step scatters from glass to glass by 0.6 to 1.2 V, depending on the layer, so only the mean of many is a prediction. A state's shares are as our DFT code divides it among the atoms, and another division would give other shares.", "caution": "Some of these results are doubtful; see the notes after them.", "zero_of_the_shifts": "The blank only adds HfO₂ to HfO₂, which should shift nothing, yet its vacuum step lies 0.26 ± 0.05 V from that of the stack with no layer, for an unknown cause. So the zero of these shifts is unsure by about that much, and those from the blank were mostly more negative than the measured ones. This layer's mean shift is negative from the blank and positive from the stack with no layer, so the calculation doesn't show which way it moves a threshold.", "threshold_shift_of_all_cells_V": {"mean": -0.06, "standard_error": 0.083, "cells": 127, "mean_from_the_stack_with_no_layer": 0.203}, "r2SCAN": {"vacuum_step_hafnia_less_silica_eV": -0.957, "slab_gap_eV": 4.369, "highest_filled_state_shares": {"Si": 0.03, "O": 0.94, "Hf": 0.01, "Be": 0.0, "Tm": 0.02}, "lowest_empty_state_shares": {"Si": 0.0, "O": 0.4, "Hf": 0.59, "Be": 0.0, "Tm": 0.0}, "threshold_shift_V": -0.005, "largest_force_left_eV_per_angstrom": 0.094, "dopants": {"Be": {"effective_coordination_number": 3.36, "oxygen_bond_angstrom": 1.606, "share_of_its_oxygens_on_Si": 0.0, "share_of_its_oxygens_on_Hf": 1.0}, "Tm": {"effective_coordination_number": 5.25, "oxygen_bond_angstrom": 2.221, "share_of_its_oxygens_on_Si": 0.29, "share_of_its_oxygens_on_Hf": 0.71}}, "Si_O_Si_bridges": 45, "oxygens_on_one_Si": 6, "O_O_bonds": 0}, "structure_from_the_learned_potentials": {"cell_angstrom": [10.5, 10.5, 28.0], "elements": "Si O Si O O Si Si O Si O O O O Si O Si O O O O Si O Si O O Si Si Si O O O O Si O O Si O O O Si O O O Si O Si O O O O O O O Si Si O O O O O O O Si Si Si O Si O O Si O O Hf Hf Hf Hf Hf O O O Hf Hf O Hf Hf O O O O O O Hf O O O O O O Hf Hf O Hf O O O O O O Hf O O O Hf O Hf O Hf Hf O O O O O Hf O Hf O O O O O Hf Hf O Hf Hf O O O O O O O O O Be Tm O O O Be Tm O O Be Tm Tm O O Be O O", "tags": "111100101001000000000101111000010101001010100010101100110001111111110011222122222111221121121212111112121112121222121121221212121221122121112122111111111111111111", "positions_angstrom": [[7.181, 4.772, 8.92], [7.519, 3.132, 11.935], [1.496, 2.581, 11.938], [1.607, 9.083, 12.508], [0.617, 8.298, 5.553], [5.634, 7.336, 8.233], [6.676, 2.432, 10.698], [6.863, 6.361, 8.683], [0.23, 8.898, 11.716], [8.092, 10.269, 7.629], [0.619, 5.64, 5.688], [5.176, 8.013, 9.588], [3.835, 1.949, 5.062], [0.667, 4.243, 6.518], [4.625, 6.351, 7.407], [8.202, 0.136, 6.034], [4.425, 3.103, 7.304], [7.179, 9.641, 5.223], [0.771, 4.534, 8.117], [8.822, 2.155, 8.263], [4.677, 1.736, 8.142], [6.201, 3.659, 9.708], [8.435, 2.931, 6.896], [4.264, 10.029, 10.901], [7.124, 5.623, 12.411], [3.02, 5.976, 11.466], [3.98, 1.101, 10.948], [1.352, 7.004, 6.149], [7.817, 1.752, 5.912], [5.42, 7.312, 5.061], [9.778, 3.491, 6.196], [0.359, 8.769, 10.042], [3.579, 0.453, 5.705], [8.648, 1.241, 14.043], [2.006, 3.444, 6.086], [3.851, 8.606, 10.276], [9.753, 10.49, 5.554], [1.272, 7.04, 7.782], [6.567, 6.229, 17.369], [5.799, 8.831, 5.627], [2.754, 8.796, 9.096], [2.869, 7.014, 5.6], [2.074, 3.233, 13.262], [7.788, 0.97, 8.677], [6.238, 1.427, 8.466], [0.658, 9.84, 6.05], [8.338, 4.801, 10.073], [2.009, 0.063, 5.496], [1.305, 3.425, 10.548], [0.725, 9.852, 7.659], [7.686, 1.163, 10.306], [9.732, 10.051, 12.284], [3.978, 0.544, 7.283], [3.627, 3.347, 5.908], [0.13, 6.048, 11.829], [2.591, 1.369, 11.66], [5.976, 8.555, 7.22], [4.214, 4.76, 5.309], [7.401, 4.099, 7.419], [0.227, 5.85, 10.225], [10.009, 7.489, 12.151], [3.874, 1.818, 9.514], [8.182, 4.66, 11.7], [1.275, 4.767, 9.632], [9.998, 0.843, 13.278], [4.155, 5.095, 12.159], [1.211, 8.572, 8.66], [9.631, 4.882, 12.38], [4.566, 9.791, 5.144], [4.319, 6.324, 5.804], [0.023, 1.972, 12.227], [2.737, 5.455, 9.928], [6.825, 4.445, 21.407], [9.412, 2.692, 22.506], [4.162, 9.694, 22.498], [2.6, 4.33, 17.514], [9.414, 9.692, 22.503], [8.265, 0.946, 22.931], [5.416, 6.193, 20.923], [2.694, 6.194, 21.118], [1.578, 4.445, 21.41], [10.45, 9.743, 18.757], [6.52, 3.074, 17.247], [10.496, 2.648, 18.762], [9.411, 6.191, 22.505], [5.456, 4.448, 22.882], [1.294, 7.936, 19.221], [1.495, 7.519, 15.505], [0.205, 7.947, 22.872], [6.58, 4.479, 19.31], [9.321, 4.464, 19.184], [1.578, 7.945, 21.402], [1.303, 6.112, 17.432], [8.264, 4.445, 22.934], [3.842, 8.485, 15.921], [0.205, 4.44, 22.88], [6.136, 1.268, 15.735], [1.322, 0.902, 19.342], [5.155, 6.22, 18.773], [2.404, 7.917, 17.433], [4.093, 3.032, 16.741], [6.827, 7.94, 21.404], [9.35, 0.953, 18.912], [2.691, 2.697, 21.122], [6.562, 7.986, 19.291], [5.233, 6.572, 14.706], [6.482, 0.988, 19.128], [0.167, 2.687, 20.924], [5.147, 2.691, 18.69], [7.946, 6.191, 21.112], [5.839, 10.108, 13.679], [5.412, 2.703, 20.922], [6.828, 0.945, 21.404], [2.691, 9.696, 21.11], [5.073, 10.078, 15.392], [5.454, 0.946, 22.871], [7.92, 4.528, 17.755], [5.206, 9.759, 18.844], [8.265, 7.938, 22.931], [4.085, 4.429, 18.988], [7.94, 2.697, 21.117], [3.015, 7.949, 22.929], [1.618, 2.368, 17.391], [4.162, 2.696, 22.508], [9.001, 9.573, 17.187], [1.576, 0.945, 21.404], [9.113, 2.899, 17.207], [3.015, 0.943, 22.929], [4.035, 8.093, 18.753], [0.164, 9.696, 20.918], [5.456, 7.945, 22.875], [5.552, 5.154, 13.507], [7.873, 7.937, 17.702], [3.014, 4.448, 22.939], [4.163, 6.195, 22.508], [10.403, 6.202, 18.878], [5.414, 9.691, 20.915], [5.782, 3.437, 14.484], [0.674, 0.659, 14.428], [9.043, 6.239, 17.271], [0.17, 6.19, 20.925], [1.341, 4.35, 19.22], [0.205, 0.94, 22.878], [7.938, 9.692, 21.122], [3.36, 0.524, 15.012], [2.287, 0.856, 18.086], [1.934, 9.405, 14.518], [6.29, 9.451, 17.135], [1.652, 5.916, 12.368], [5.397, 1.802, 11.549], [5.524, 2.808, 15.951], [6.678, 1.537, 13.623], [9.283, 7.965, 19.141], [1.851, 4.552, 15.642], [1.364, 6.01, 15.792], [7.886, 1.036, 17.268], [2.112, 2.319, 15.108], [3.466, 7.529, 11.396], [3.818, 6.177, 17.083], [4.391, 6.993, 15.836], [1.622, 9.852, 17.399], [3.928, 0.826, 18.431]]}, "structure_after_r2SCAN": {"cell_angstrom": [10.5, 10.5, 28.0], "elements": "Si O Si O O Si Si O Si O O O O Si O Si O O O O Si O Si O O Si Si Si O O O O Si O O Si O O O Si O O O Si O Si O O O O O O O Si Si O O O O O O O Si Si Si O Si O O Si O O Hf Hf Hf Hf Hf O O O Hf Hf O Hf Hf O O O O O O Hf O O O O O O Hf Hf O Hf O O O O O O Hf O O O Hf O Hf O Hf Hf O O O O O Hf O Hf O O O O O Hf Hf O Hf Hf O O O O O O O O O Be Tm O O O Be Tm O O Be Tm Tm O O Be O O", "tags": "111100101001000000000101111000010101001010100010101100110001111111110011222122222111221121121212111112121112121222121121221212121221122121112122111111111111111111", "positions_angstrom": [[7.179, 4.774, 8.916], [7.491, 3.157, 11.919], [1.411, 2.514, 11.844], [1.551, 9.106, 12.345], [0.617, 8.298, 5.553], [5.634, 7.336, 8.233], [6.672, 2.439, 10.679], [6.863, 6.361, 8.683], [0.134, 8.853, 11.653], [8.092, 10.269, 7.629], [0.619, 5.64, 5.688], [5.129, 8.013, 9.567], [3.835, 1.949, 5.062], [0.667, 4.243, 6.518], [4.625, 6.351, 7.407], [8.202, 0.136, 6.034], [4.425, 3.103, 7.304], [7.179, 9.641, 5.223], [0.771, 4.534, 8.117], [8.822, 2.155, 8.263], [4.677, 1.736, 8.142], [6.194, 3.665, 9.693], [8.435, 2.931, 6.896], [4.251, 10.013, 10.917], [7.15, 5.674, 12.37], [3.029, 5.931, 11.465], [3.978, 1.088, 10.945], [1.352, 7.004, 6.149], [7.817, 1.752, 5.912], [5.42, 7.312, 5.061], [9.778, 3.491, 6.196], [0.214, 8.722, 9.984], [3.579, 0.453, 5.705], [8.588, 1.287, 13.928], [2.006, 3.444, 6.086], [3.822, 8.584, 10.312], [9.753, 10.49, 5.554], [1.272, 7.04, 7.782], [6.397, 6.376, 17.27], [5.799, 8.831, 5.627], [2.673, 8.777, 9.19], [2.869, 7.014, 5.6], [1.809, 3.257, 13.181], [7.788, 0.97, 8.677], [6.238, 1.427, 8.466], [0.658, 9.84, 6.05], [8.346, 4.79, 10.054], [2.009, 0.063, 5.496], [1.293, 3.352, 10.45], [0.725, 9.852, 7.659], [7.687, 1.17, 10.302], [9.604, 9.943, 12.29], [3.978, 0.544, 7.283], [3.627, 3.347, 5.908], [0.141, 5.998, 11.836], [2.615, 1.388, 11.686], [5.976, 8.555, 7.22], [4.214, 4.76, 5.309], [7.401, 4.099, 7.419], [0.236, 5.812, 10.233], [9.993, 7.427, 12.149], [3.864, 1.796, 9.508], [8.183, 4.668, 11.681], [1.279, 4.739, 9.622], [9.908, 0.812, 13.159], [4.148, 5.001, 12.125], [1.16, 8.557, 8.664], [9.637, 4.826, 12.371], [4.566, 9.791, 5.144], [4.319, 6.324, 5.804], [-0.043, 1.814, 11.989], [2.735, 5.427, 9.927], [6.637, 4.584, 21.316], [9.224, 2.831, 22.415], [3.974, 9.833, 22.407], [2.436, 4.456, 17.419], [9.226, 9.83, 22.412], [8.078, 1.084, 22.84], [5.228, 6.332, 20.832], [2.506, 6.333, 21.027], [1.39, 4.584, 21.318], [10.291, 9.872, 18.665], [6.351, 3.205, 17.187], [10.325, 2.78, 18.674], [9.224, 6.329, 22.414], [5.268, 4.586, 22.791], [1.122, 8.07, 19.121], [1.376, 7.617, 15.382], [0.018, 8.086, 22.781], [6.41, 4.638, 19.218], [9.148, 4.593, 19.097], [1.391, 8.084, 21.311], [1.139, 6.24, 17.333], [8.076, 4.584, 22.842], [3.707, 8.593, 15.82], [0.017, 4.579, 22.788], [5.988, 1.39, 15.68], [1.156, 1.036, 19.248], [4.996, 6.344, 18.676], [2.243, 8.043, 17.336], [3.931, 3.143, 16.629], [6.64, 8.079, 21.312], [9.186, 1.084, 18.845], [2.503, 2.836, 21.031], [6.39, 8.12, 19.202], [5.067, 6.66, 14.601], [6.3, 1.118, 19.053], [-0.021, 2.826, 20.832], [4.968, 2.815, 18.603], [7.758, 6.33, 21.021], [5.784, 10.186, 13.652], [5.225, 2.842, 20.831], [6.641, 1.084, 21.313], [2.503, 9.834, 21.019], [4.957, 10.186, 15.329], [5.267, 1.085, 22.78], [7.758, 4.661, 17.67], [5.033, 9.882, 18.769], [8.077, 8.076, 22.84], [3.913, 4.547, 18.89], [7.753, 2.835, 21.026], [2.827, 8.087, 22.838], [1.449, 2.491, 17.302], [3.974, 2.835, 22.417], [8.852, 9.709, 17.113], [1.388, 1.083, 21.313], [8.945, 3.021, 17.126], [2.827, 1.082, 22.838], [3.866, 8.228, 18.645], [-0.024, 9.835, 20.827], [5.268, 8.084, 22.784], [5.545, 5.252, 13.448], [7.718, 8.071, 17.622], [2.827, 4.587, 22.848], [3.976, 6.334, 22.417], [10.24, 6.331, 18.781], [5.226, 9.829, 20.824], [5.738, 3.568, 14.448], [0.596, 0.695, 14.299], [8.881, 6.37, 17.193], [-0.017, 6.329, 20.834], [1.166, 4.487, 19.121], [0.017, 1.079, 22.786], [7.75, 9.831, 21.03], [3.26, 0.625, 14.897], [2.12, 0.971, 17.994], [1.881, 9.462, 14.377], [6.144, 9.588, 17.069], [1.665, 5.901, 12.365], [5.397, 1.797, 11.522], [5.386, 2.927, 15.885], [6.609, 1.636, 13.594], [9.113, 8.097, 19.059], [1.721, 4.667, 15.537], [1.234, 6.119, 15.695], [7.715, 1.151, 17.228], [1.992, 2.404, 15.046], [3.52, 7.475, 11.433], [3.66, 6.299, 16.99], [4.237, 7.096, 15.742], [1.482, 9.982, 17.304], [3.754, 0.947, 18.336]]}, "notes_on_the_results": {"known_limit": "Where our DFT code holds a lanthanide's 4f shell in the core, it uses pslibrary's PAW files with an added f projector. That projector was set by agreement with VASP, so a repeat in VASP isn't wholly independent. "}, "run_times": ["melt and quench of 2 cells with the learned potential PET-MAD, 64 runs (162 atoms): 2,083 to 5,245 s each on 4 vCPUs (AMD EPYC, Intel Xeon).", "r²SCAN relaxation in our DFT code, 128 runs (162 atoms): 116 to 1,040 s each on 16 vCPUs (AMD EPYC, Intel Xeon).", "HSE06 single point in our DFT code, 4 runs (162 atoms): 441 to 1,067 s each on 16 vCPUs (AMD EPYC, Intel Xeon)."]}